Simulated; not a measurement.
{"formula": "Mn3PtS8", "space_group": "R-3m", "property": "altermagnetism and spin splitting", "method": {"name": "r²SCAN+rVV10", "program": "dft", "known_error": "Its classing of a given order agreed with a second analysis for all 137 antiferromagnets in our tests, so it is as sure as the calculated order and structure."}, "notes": ["These values belong to the calculated collinear order, which may well not be the real one, and another order would have others.", "The values leave out spin–orbit coupling.", "The remaining notes are on the crystal's structure and ground state.", "A non-collinear magnetic order, of which none was calculated, may be lower.", "Without a U, the gap in r²SCAN+rVV10 of a compound with moments on an open d shell can be several times too narrow.", "r²SCAN+rVV10 can choose the wrong magnetic order, or give one to a crystal that really has none."], "caution": "The crystal's structure or ground state is in some doubt; see the notes after the results.", "structure": {"cell": {"a": 6.764, "c": 17.201}, "sites": [["Mn", "9d", 0.5, 0, 0.5], ["Pt", "3b", 0, 0, 0.5], ["S", "6c", 0, 0, 0.2426], ["S", "18h", 0.1641, 0.8359, 0.0902]], "relaxed_in": "r²SCAN+rVV10", "starting_structure": "a calculated one from the Alexandria database"}, "values": {"is_altermagnet": false, "largest_spin_moment_within_a_sphere_μB": 2.98}, "ground_state": {"method": "r²SCAN+rVV10", "program": "dft", "energy_above_hull_meV_per_atom": 23, "magnetic_order": "antiferromagnetic"}, "notes_on_the_results": {"notes": ["In the calculated order, spins are opposed in 1/3 of the Mn–Mn pairs at 3.38 Å. The real crystal's pattern can be another.", "It isn't an altermagnet, since a translation takes one spin's atoms to the other's, which makes the two spins' bands the same at every k-point. None of the orders that were searched is one.", "The remaining notes are on the crystal's structure and ground state.", "The crystal's relaxation began in space group C2/m with 12 atoms in the primitive cell, and ended within 0.03 Å of the higher symmetry of space group R-3m.", "In its magnetic order, a distortion strains the crystal by up to 0.2% and shifts atoms by up to 0.01 Å, which is averaged out in the structure that is given."]}}